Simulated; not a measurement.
{"formula": "Li2Ca3NpO6", "space_group": "C2/m", "property": "band gap", "method": {"name": "HSE06, without phonons or spin–orbit coupling", "program": "dft", "known_error": "We have no test on such magnets, and in our tests on four magnetic dioxides of actinides HSE06 missed the measured gap by 0.3 eV on average."}, "notes": ["Whether the gap is direct is judged in the zone of the magnetic cell, which is twice as large as the crystal's primitive cell and folds its bands.", "Spin–orbit coupling, which is left out, splits a partly filled f shell, and may change this gap markedly.", "The remaining notes are on the crystal's structure and ground state.", "A partly filled 5f shell has several states in r²SCAN, and a calculation can end in one that is up to 0.1 eV per atom above the lowest, with another gap and another ranking of the magnetic orders.", "The ground state's moments on neptunium are the spins alone, without the orbital moments that spin–orbit coupling brings. The real moments on neptunium, and their order, may be quite different, or they may vanish.", "r²SCAN puts the filled 5f levels of neptunium too high and the empty ones too low, so the real gap may be much wider than r²SCAN's, as it was by 1.5 to 2 eV in our tests of three dioxides.", "r²SCAN can choose the wrong magnetic order, or give one to a crystal that really has none."], "structure": {"cell": {"a": 5.725, "b": 9.968, "c": 5.73, "beta": 108.71}, "sites": [["Li", "4g", 0, 0.1646, 0], ["Ca", "2c", 0, 0, 0.5], ["Ca", "4h", 0, 0.3246, 0.5], ["Np", "2b", 0, 0.5, 0], ["O", "4i", 0.2663, 0, 0.2476], ["O", "8j", 0.2439, 0.3409, 0.2457]], "relaxed_in": "r²SCAN", "starting_structure": "a calculated one from the Alexandria database"}, "values": {"band_gap_eV": 3.73, "gap_type": "indirect", "least_direct_gap_eV": 3.77, "band_gap_with_spin_orbit_eV": null}, "ground_state": {"method": "r²SCAN", "program": "dft", "energy_above_hull_meV_per_atom": 67, "band_gap_eV": 1.65, "band_gap_with_spin_orbit_eV": 1.58, "magnetic_order": "antiferromagnetic"}, "notes_on_the_results": {"notes": ["HSE06 was started in more than one way, since it can stay in whichever state of an open shell it begins with.", "The run that is given began from a filling of the orbitals that a search in PBEsol+U had found, with a U on the d or f orbitals in its semilocal first stage alone.", "It ends 5.4 meV per atom below the state that HSE06 reaches from r²SCAN's moments alone, on the same structure.", "HSE06 with spin–orbit coupling isn't set up here for magnets. The change that the coupling makes in r²SCAN would leave a gap of 3.66 eV, but what it does to this partly filled shell there needn't hold in HSE06."]}, "run_times": {"this_property": ["HSE06 single point with band energies, 3 runs (24 atoms, 30 k-points, spin-polarised): from 9.2 min (bands at 5 k-points) to 9.7 min (bands at 2 k-points) on 16 vCPUs (Intel Xeon), summing to 29 min.", "PBEsol+U single point, 2 runs (24 atoms, 8 k-points, spin-polarised): 25 to 52 s each on 4 vCPUs (Intel Xeon).", "PBEsol+U search for the lowest filling of the orbitals (24 atoms, 8 k-points, spin-polarised, light settings): 3.6 min on 4 vCPUs (Intel Xeon).", "Together these used 7.9 vCPU-hours."]}}